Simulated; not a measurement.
{"formula": "BiCuW2O8", "space_group": "P-1", "property": "large polarons", "method": {"name": "r²SCAN, by Fröhlich's model and Feynman's solution of it, from the band masses, the Born charges and the vibrations at Γ", "program": "dft", "known_error": "In our tests on six simple semiconductors and halides, the electrons' coupling lay within 20% of the value that follows from measurements in five (listed by Devreese, arXiv:cond-mat/0004497) and was half of it in CuCl (whose measured phonon we took from memory), and holes, edges of d or f bands and compounds of Pb, Bi or Po weren't tested."}, "notes": ["Spin–orbit coupling is left out. Where an edge is made of the levels of Bi or W, other than s levels, it can change that carrier's mass severalfold, and the other values change with the mass.", "Masses are in electron masses, at the polar phonons' energy from each band edge, and α is the Fröhlich coupling. The model leaves out short-range forces, which can trap a carrier whatever its α.", "Here k is in the reciprocal vectors of the cell that is given.", "The remaining notes are on the crystal's structure and ground state.", "A measured crystal that otherwise matches it is reported with a distortion to a lower symmetry, which the calculated one lacks.", "r²SCAN binds monovalent Cu in oxides too weakly against divalent Cu and the metal, by about 0.1 eV for each Cu atom in our test against measurement. So it makes Cu₂O unstable against CuO and Cu, though the real one is stable.", "r²SCAN puts Cu's and Ag's filled d levels too high, so such a compound's gap is typically 0.8 to 1.5 eV too narrow, and can close.", "With spin–orbit coupling a gap in r²SCAN is usually too narrow, so it needn't be nearer the real one than the gap without."], "caution": "Some of these results are doubtful; see the notes after them.", "values": {"electron_frohlich_coupling": null, "electron_polaron_binding_meV": null, "electron_polaron_mass_m_e": null, "hole_frohlich_coupling": 5.96, "hole_polaron_binding_meV": null, "hole_polaron_mass_m_e": null, "mean_longitudinal_polar_phonon_meV": 47}, "structure": {"cell": {"a": 5.01, "b": 6.052, "c": 6.161, "alpha": 109.45, "beta": 92.08, "gamma": 112.49}, "sites": [["Bi", "1a", 0, 0, 0], ["Cu", "1f", 0.5, 0, 0.5], ["W", "2i", 0.2443, 0.4767, 0.6667], ["O", "2i", 0.003, 0.254, 0.7759], ["O", "2i", 0.032, 0.6899, 0.6623], ["O", "2i", 0.4608, 0.2968, 0.5227], ["O", "2i", 0.4965, 0.7255, 0.9244]], "relaxed_in": "r²SCAN", "starting_structure": "a measured one from the Crystallography Open Database"}, "ground_state": {"method": "r²SCAN", "program": "dft", "energy_above_hull_meV_per_atom": 28, "magnetic_order": "none"}, "notes_on_the_results": {"notes": ["ε∞ is 6.02 and ε₀ is 43.6, and 1/ε∞ − 1/ε₀, as a mean over directions, is 0.141. The longitudinal polar modes that screen most lie between 16 and 108 meV. One mean stands for them only roughly.", "Electrons, at a point near k = (−0.24, 0.49, 0.18): the conductivity mass is 1.4, and α uses ⟨√m⟩² = 1.6. Summed over the polar modes, α is 3.25, and with a mean phonon of 47 meV the length √(ħ/2mω) is 7.1 Å. The polaron is bound by 160 meV, and its mass is 3.3. With the band's anisotropy, the coupling is taken to add to the polaron's mass as α = 3.74 would in a round band. By direction and band, the masses run from about 0.91 to 4.4 or more, so one mass stands for them only roughly. None of these numbers for the electrons counts as a value, since in r²SCAN another valley at a point near k = (0.23, −0.2, 0.29), or a flat stretch of the band, lies within 0.05 eV of their edge, and the model leaves that out.", "Holes, at the zone-boundary point k = (0.5, −0.5, 0): the conductivity mass is 4.1, and α uses ⟨√m⟩² = 5.2. Summed over the polar modes, α is 5.96, and with a mean phonon of 47 meV the length √(ħ/2mω) is 3.9 Å. The polaron is bound by 315 meV, and its mass is 57. With the band's anisotropy, the coupling is taken to add to the polaron's mass as α = 6.94 would in a round band. By direction and band, the masses run from about 2.2 to 23 or more, so one mass stands for them only roughly. The polaron's binding and mass count as no value, since so strongly coupled a carrier may well trap itself and hop, which a large polaron's model doesn't describe.", "With so narrow a calculated gap, ε∞ and a light band's mass can be far off, and the polarons' values with them.", "The remaining notes are on the crystal's structure and ground state.", "The crystal's relaxation began in space group P1 with 12 atoms in the primitive cell, and ended within 0.03 Å of the higher symmetry of space group P-1."]}, "run_times": {"this_property": ["r²SCAN DFPT Γ-point phonons, permittivity and Born charges with their ground state (12 atoms, 150 k-points, further k-points of its own for the field's response): 81 s on 16 vCPUs (AMD EPYC).", "r²SCAN single point with band energies, 2 runs (12 atoms, 64 k-points): 14 s (bands at 189 k-points) and 22 s (bands at 393 k-points) on 16 vCPUs (AMD EPYC).", "r²SCAN single point with band energies, 3 runs (12 atoms, 64 k-points): from 14 s to 18 s (both of those: bands at 15 k-points) on 4 vCPUs (AMD EPYC), summing to 47 s.", "Together these used 34 vCPU-minutes."]}}